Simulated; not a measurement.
{"property": "adsorption energy", "adsorbate": "imidazole", "adsorbate_name": "imidazole", "adsorbate_formula": "C3H4N2", "surface": "dried amorphous SiO₂, with strained, exposed Si and 1.4 free OH per nm²", "series": ["Adsorption of aromatic rings on dried amorphous SiO₂, with strained, exposed Si and 1.4 free OH per nm², changing the ring", "Adsorption of imidazole on amorphous SiO₂, changing how the surface is ended"], "definition": "The energy of the slab with one adsorbate, less those of the relaxed clean slab and the free adsorbate, so that a negative one means binding. It has no zero-point, thermal or spin–orbit term.", "method": "Plane-wave PAW DFT, with a dipole correction and Gaussian smearing of 0.01 eV, extrapolated to none. r²SCAN+rVV10 relaxed the slabs at a cutoff of 570 eV with the Γ point. rev-vdW-DF2, RPBE-D3, HSE06-D3 and ωB97M-V are self-consistent single points on those structures, at 510 eV (570 for ωB97M-V). D3 is the dftd3 library's, with zero damping for RPBE and Becke–Johnson damping for HSE06. The free adsorbate is in a box, at Γ, relaxed from a conformer that the learned potential OrbMol chose. The DFT code's cutoffs are the middle of a smooth edge, and its single points have its search for lower electronic states. The slab's runs have no spin, and that with the adsorbate was tested for a magnetic state.", "slab": "The slab was cut from a glass that the learned potential PET-MAD-S 1.6 quenched from the melt, and that r²SCAN+rVV10 relaxed to zero stress. Its lower part is held, and the cut bonds there are capped with H or OH. That potential chose which silanols to condense, and annealed the top, and r²SCAN+rVV10 then chose among several forms. Its cell has 58 O, 29 Si and 8 H, and one adsorbate on one side, which is 0.69 per nm².", "search": "The learned potential PET-MAD with D3 and another learned potential proposed poses from 240 starts and 48 further moves. DFT took a few steps in 10 trials, and went on to relax 5. The search was for the whole molecule, and didn't look for its reactions, whose products may lie much lower. Starts were put in contact, so a barrier may lie between the gas and a structure here.", "known_errors": "Against 14 measured energies of small molecules on hydroxylated silica, r²SCAN+rVV10 failed our check. It missed them by 0.51 eV on average (95% of their mean), mostly binding too strongly, and changes between like cases by 0.30 eV (326%). The other methods' errors in the energies were 83% in rev-vdW-DF2, 78% in RPBE-D3, 101% in HSE06-D3 and 93% in ωB97M-V. All but one of those cases set a powder against the best site of a small patch of glass, which has deep hollows and strained Si. They leave out additions across a Si–O bond, by a rule made after the first results. On quartz, the one crystal, r²SCAN+rVV10's error was 5%. In 76 adsorptions of molecules on silicon and, less often, its oxide and nitride, mostly weak ones, the mean differences from our values corrected to CCSD(T) were 8% (0.05 eV) for r²SCAN+rVV10, 10% for rev-vdW-DF2, 12% for ωB97M-V, 15% for RPBE-D3 and 17% for HSE06-D3. In 70 random cases, two searches that were at least as thorough as this one differed by over 0.05 eV in five (by up to 1.2 eV, or about 50%), and in a sixth only one of them found a minimum with the molecule whole. So a lower structure is missed in a few per cent or more. In 25 cases, 1.3 to 2 times the area moved the energy by 0.02 eV on average (1%), and 0.19 at most. In 27 cases on nine crystalline faces, a slab half as thick again moved it by 0.01 eV on average (1%) and 0.08 at most, but on rutile TiO₂(110) the thickness moved it by up to 0.3 eV (12%). ", "notes": ["This is one patch of 1.5 nm² of one glass, whose sites differ from each other and from other patches'. It has strained small rings, and hollows about 5 Å deep. Its two silanols are a vicinal pair, with no hydrogen bond. One top Si is strongly flattened, and may be unusually reactive.", "The energies here count from a higher, metastable form."], "in_r²SCAN+rVV10": {"geometry": {"about": "A bond here is a distance within 0.4 Å of the sum of two covalent radii, or 0.3 Å with H.", "binding": "1 of its N is bonded to 1 Si of the surface.", "bonds_to_the_surface": {"adsorbate N (which had bonds to 2 C) to surface Si (which had bonds to 4 O)": {"ang": [1.87], "bond_index_ICOBI": [0.54]}}, "height_of_its_lowest_N_over_the_outermost_O_ang": 0.32, "its_most_changed_bonds_free_and_adsorbed_ang": {"C–N": [[1.361, 1.338], [1.311, 1.327], [1.372, 1.379], [1.374, 1.379]], "C–C": [[1.368, 1.358]]}, "angles_free_and_adsorbed_deg": {"at its bonded N": [[105.4], [108.0]]}, "largest_move_in_the_slab_but_for_H_ang": {"O": 0.4}, "shortest_distance_to_its_periodic_images_ang": 7.87}, "parts_of_the_energy_eV": {"straining_the_slab": 1.15, "straining_the_adsorbate": 0.09, "joining_the_two_in_those_shapes": -3.2}, "rVV10's_term_within_the_whole_eV": -0.24, "bader_charges_e": {"net_on_the_adsorbate's_atoms": 0.07, "at_its_closest_bonds_before_and_after": {"adsorbate N (which had bonds to 2 C)": [-1.19, -1.47], "surface Si (which had bonds to 4 O)": [3.31, 3.33]}}, "dipole_of_the_free_adsorbate_debye": 3.76, "shift_of_the_vacuum_level_on_adsorption_eV": -1.58, "other_relaxed_structures": [{"binding": "No atom of it is within bonding distance of the surface. It donates 1 hydrogen bond and accepts 1 hydrogen bond.", "energy_from_the_same_zero_eV": -1.07}], "structure": {"about": "In Å, from the slab's nearest atom, with z along the outward normal.", "cell_ang": [[12.048, 0.0, 0.0], [-0.184, 12.041, 0.0], [0.0, 0.0, 31.0]], "adsorbate": ["C 1.48 -1.15 2.25", "C 2.20 -0.70 3.31", "N 2.03 0.67 3.33", "C 1.24 1.03 2.31", "N 0.89 -0.06 1.64", "H 1.36 -2.14 1.85", "H 2.80 -1.22 4.04", "H 2.46 1.31 3.97", "H 0.95 2.03 2.06"], "nearest_atoms_of_the_slab": ["Si 0.00 0.00 0.00", "O -0.74 1.48 0.52", "O 0.92 -1.40 -0.49", "O 0.99 0.98 -0.97", "O -1.53 -0.83 0.14", "O 2.85 -4.73 0.96", "O 2.57 4.71 1.50", "O 3.06 -3.04 -0.93", "Si 2.10 -1.85 -1.51", "O -1.79 3.78 0.82", "Si -2.08 2.27 0.19", "Si 4.00 -3.97 0.00", "H 3.50 4.84 1.70", "O 0.32 5.63 0.71"]}}, "orbital_levels_from_the_vacuum_eV": {"about": "A thin slab's edges differ from a thick crystal's, and may be those of either face. An empty level within 1.2 eV of the vacuum is left out.", "r²SCAN+rVV10": {"clean_slab_over_the_whole_zone": {"highest_filled": -8.0, "lowest_empty": -2.19}, "free_adsorbate": {"highest_filled": -5.85}, "with_the_adsorbate_on_the_mesh": {"highest_filled": -5.98, "lowest_empty": -1.23, "shares_of_those_on_the_adsorbate": [0.01, 0.95]}}, "HSE06": {"clean_slab_over_the_whole_zone": {"highest_filled": -8.93, "lowest_empty": -2.01}, "free_adsorbate": {"highest_filled": -6.36}, "with_the_adsorbate_on_the_mesh": {"highest_filled": -6.88, "shares_of_those_on_the_adsorbate": [0.01]}}}, "runs_below": "They are those on the slab with its adsorbate, and any that ran out of memory. The references' had like inputs, and are left out with their warnings. The first steps were stopped after six on purpose, which the DFT code can call a failure.", "run_times": ["relaxations with a learned potential, and not DFT (104 atoms): 60 s on one shared H100.", "search for poses with the learned potential PET-MAD-S 1.6.0 and D3 (104 atoms): 1,392 s on 16 vCPUs (AMD EPYC).", "r²SCAN+rVV10 first steps from several poses in the DFT code, 3 runs (104 atoms): 480 to 506 s each on 8 vCPUs (Intel Xeon).", "r²SCAN+rVV10 relaxation, 5 runs (104 atoms): 26 to 148 s each on 8 vCPUs (AMD EPYC, Intel Xeon).", "r²SCAN+rVV10 single point, 3 runs (104 atoms): 90 to 157 s each on 8 vCPUs (AMD EPYC).", "rev-vdW-DF2 and RPBE single points (104 atoms): 40 s on 8 vCPUs (AMD EPYC).", "HSE06 single point (104 atoms): 262 s on 8 vCPUs (AMD EPYC).", "run in the DFT code that needed more memory: 642 s on 8 vCPUs (Intel Xeon).", "ωB97M-V single point (104 atoms): 1,295 s on 16 vCPUs (Intel Xeon)."]}